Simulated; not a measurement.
{"formula": "ZnPdF5", "space_group": "C2/c", "property": "magnetic ground state among collinear orders", "method": {"name": "r²SCAN", "program": "dft", "known_error": "On insulators without a U in our tests, it told rightly whether a magnet has a net moment or is an antiferromagnet in 124 of 135, missed measured ordered moments by 0.4 μB on average, and gave an order to 9 of 22 that really have none. Its competing phases and elements may have used one too. Put on one zero, their energies agreed within 0.13 meV per atom in nine of ten, but about one magnetic run in fifty ended in another state."}, "notes": ["The moments are spins alone, and a site's is that within a sphere whose radius is about 0.4 of its atom's shortest bond."], "caution": "Some of these results are doubtful; see the notes after them.", "values": {"magnetic_order": "antiferromagnetic", "kind_of_order_is_decided_in_this_method": true, "net_moment_μB_per_formula_unit": 0.0, "site_moments_μB": {"Pd": [0.49, -0.49]}, "list_of_orders": [{"order": "the ground state's order (spins opposed in all of the Pd–Pd pairs at 4.31 Å, half at 5.18 Å, none at 6.49 Å and all at 6.83 Å)", "energy_meV_per_magnetic_atom": -81}, {"order": "spins opposed in all of the Pd–Pd pairs at 4.31 Å, half at 5.18 Å, none at 6.49 Å and none at 6.83 Å", "energy_meV_per_magnetic_atom": -81}, {"order": "spins opposed in all of the Pd–Pd pairs at 4.31 Å, half at 5.18 Å, all at 6.49 Å and none at 6.83 Å", "energy_meV_per_magnetic_atom": -81}, {"order": "spins opposed in all of the Pd–Pd pairs at 4.31 Å, half at 5.18 Å, all at 6.49 Å and all at 6.83 Å", "energy_meV_per_magnetic_atom": -81}, {"order": "parallel spins (0.1 μB on Pd)", "energy_meV_per_magnetic_atom": 0}]}, "structure": {"cell": {"a": 8.076, "b": 6.498, "c": 8.083, "beta": 115.07}, "sites": [["Zn", "4e", 0, 0.1062, 0.25], ["Pd", "4c", 0.25, 0.25, 0], ["F", "4e", 0, 0.7865, 0.25], ["F", "8f", 0.1148, 0.2985, 0.1477], ["F", "8f", 0.1994, 0.0442, 0.4941]], "relaxed_in": "r²SCAN", "starting_structure": "a calculated one from the Alexandria database"}, "ground_state": {"method": "r²SCAN", "program": "dft", "energy_above_hull_meV_per_atom": 70}, "notes_on_the_results": {"notes": ["By their coarse meshes of k-points, the list's energies can be several meV off.", "Another structure of this formula, one built by analogy with a form of ZnNiF₅, in space group P-1, lies 10 meV per atom below the crystal.", "Spins are opposed in all of the Pd–Pd pairs at 4.34 Å and in half at 5.18 Å. The spins form alternating (001) layers, 3.7 Å apart. The pairs that F bridges at over 140° are Pd–F–Pd at 4.34 Å (168°), all opposed.", "This is the lowest state found from 12 collinear starts. The list's distances and energies, per Pd, are from rougher runs with fewer k-points, on the structure relaxed from parallel spins. With the two compared states relaxed and with the full k-points, this state lies 84 meV per Pd below the state without moments. The list leaves out further states, from −0.9 up. In the list, the state at 0 is a metal.", "Without a U, the gap in r²SCAN of a compound with moments on an open d shell can be several times too narrow."]}}